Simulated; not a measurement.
{"formula": "Tl2PbCl8", "space_group": "C2/m", "property": "band gap", "method": {"name": "HSE06, without phonons or spin–orbit coupling, but for the values that name the coupling", "program": "dft", "known_error": "In our tests on 150 semiconductors to which it gave 1 to 4 eV, HSE06 missed the measured gap by 0.3 eV on average, and was up to about 1 eV too narrow in ionic ones."}, "notes": ["HSE06's band edges were sought on its k-mesh, at points where the ground state's bands lie at or near their edges, and where its own levels pointed to a narrower gap. So a place that symmetry doesn't fix is usually taken from those bands, and is only rough.", "The change that spin–orbit coupling makes to the gap is from HSE06 made self-consistent with it.", "Coordinates of k are in the reciprocal axes of the conventional cell."], "caution": "The crystal's structure or ground state is in some doubt; see the notes after the results.", "values": {"band_gap_eV": 2.89, "gap_type": "indirect", "valence_top_at": "near k = (1, 0.28, −0.43)", "conduction_bottom_at": "near k = (0, 0, 0.23)", "least_direct_gap_eV": 3.21, "least_direct_gap_at": "near k = (0, 0, 0.23)", "band_gap_with_spin_orbit_eV": 2.87, "least_direct_gap_with_spin_orbit_eV": 3.18}, "structure": {"cell": {"a": 13.835, "b": 6.982, "c": 6.715, "beta": 105.5}, "sites": [["Tl", "4i", 0.2366, 0, 0.733], ["Pb", "2a", 0, 0, 0], ["Cl", "4i", 0.1774, 0, 0.3374], ["Cl", "4i", 0.4107, 0, 0.7531], ["Cl", "8j", 0.1264, 0.2513, 0.8151]], "relaxed_in": "r²SCAN+rVV10", "starting_structure": "a calculated one from the Alexandria database"}, "ground_state": {"method": "r²SCAN+rVV10", "program": "dft", "energy_above_hull_meV_per_atom": 71, "band_gap_eV": 2.13, "band_gap_with_spin_orbit_eV": 2.12, "magnetic_order": "none"}, "notes_on_the_results": {"notes": ["The remaining notes are on the crystal's structure and ground state.", "The crystal's relaxation moved far from the starting structure.", "Another structure of this formula, one from Alexandria in space group C2/c, lies 7 meV per atom below the crystal."]}, "run_times": {"this_property": ["HSE06 single point with band energies, 2 runs (11 atoms): 9 s (15 k-points, bands at 2 k-points) and 15 s (48 k-points, bands at 6 k-points) on 16 vCPUs.", "HSE06+SOC single point with band energies (11 atoms, 15 k-points, bands at 2 k-points): 98 s on 16 vCPUs (Intel Xeon).", "Together these used 33 vCPU-minutes."]}}